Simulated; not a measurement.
{"formula": "ZnVSF5", "space_group": "P-1", "property": "refractive index and optical absorption", "method": {"name": "r²SCAN+U by independent particles, moved to HSE06's gap, without excitons, local fields, phonons or spin–orbit coupling", "program": "dft", "known_error": "We have no test on magnets, and in our tests on 54 other crystals with direct gaps over 1.2 eV, it missed the refractive index measured below the gap by 3% on average."}, "notes": ["HSE06 can hold up moments and open a false gap in a compound that is really a metal, as many with one d electron or a mixed valence are.", "The onsets share the error of HSE06's gap. In our tests on 44 magnetic insulators of 3d metals, HSE06 missed the measured gap, mostly an edge of absorption, by 0.7 eV on average, and was usually too wide.", "The remaining notes are on the crystal's structure and ground state.", "In our tests on five chlorides and bromides, the gap in r²SCAN with a U was up to 1.5 eV too narrow. We have tested no fluoride, whose gap may be several eV too narrow.", "r²SCAN+U can choose the wrong magnetic order, or give one to a crystal that really has none."], "caution": "Some of these results are doubtful; see the notes after them.", "structure": {"cell": {"a": 6.135, "b": 6.297, "c": 8.873, "alpha": 91.7, "beta": 103.85, "gamma": 108.62}, "sites": [["Zn", "2i", 0.1105, 0.5315, 0.2301], ["V", "1a", 0, 0, 0], ["V", "1e", 0.5, 0.5, 0], ["S", "2i", 0.1612, 0.5937, 0.4927], ["F", "2i", -0.0406, 0.8146, 0.8256], ["F", "2i", 0.2273, 0.5583, 0.8823], ["F", "2i", 0.1359, 0.8245, 0.1296], ["F", "2i", 0.305, 0.1757, -0.0154], ["F", "2i", 0.4155, 0.5606, 0.1859]], "relaxed_in": "r²SCAN+U (U = 1 eV on V)", "starting_structure": "a calculated one from the Alexandria database"}, "values": {"refractive_index_at_long_wavelengths": 1.64, "electronic_permittivity": 2.7, "refractive_index_at_589_nm": 1.25, "refractive_index_at_589_nm_by_polarisation": {"at 49° from b": 0.43, "at 42° from a": 1.57, "at 22° from c": 1.74}, "birefringence_at_long_wavelengths": 0.327, "birefringence_at_589_nm": 1.308, "abbe_number": null, "onset_of_direct_absorption_at_1_per_μm_eV": 1.76, "onset_above_band_gap_eV": 0.0, "onset_of_direct_absorption_at_10_per_μm_eV": 1.76, "direct_absorption_at_589_nm_per_μm": 1.4, "efficiency_of_an_ideal_solar_cell_0.5_μm_thick_by_direct_absorption_percent": 20.9}, "ground_state": {"method": "r²SCAN+U", "program": "dft", "energy_above_hull_meV_per_atom": 133, "magnetic_order": "antiferromagnetic", "kind_of_order_is_decided_in_this_method": false}, "notes_on_the_results": {"notes": ["Every transition is moved up by 1.29 eV, which makes the least direct gap 1.76 eV, as in HSE06. That is also its band gap.", "The transition across r²SCAN+U's least direct gap is weak: its Kane energy 2|p|²/m is 0.08 eV, as a mean over polarisations. No transition at that point up to 3.0 eV higher has a mean Kane energy of 1 eV. But absorption is strong just above that gap, so the transition across the least direct gap doesn't describe the edge.", "Some polarisation reaches 1 per μm at 1.76 eV, and each has done so by 2.26 eV. But they don't all reach it at once until 4.68 eV.", "Up to 9 eV, the mean ε₂, smoothed, has peaks of 2.8 at 1.8 eV, 2.5 at 4.8 eV and 0.93 at 6.1 eV.", "Light of 589 nm lies above the direct gap, so the index there is the real part of a complex one, which we haven't tested and which can change fast with the wavelength. The mean index rises by 0.0915 from 656 to 486 nm, for an Abbe number of 2.8, which doesn't count, since the crystal absorbs at or near those wavelengths.", "The mean indices, the absorption, its onsets and the efficiency are from n and k averaged over the three principal polarisations, whose permittivities are the eigenvalues of the complex tensor. The electronic permittivity is the mean of those eigenvalues in the static limit, and so needn't be the mean index squared. At 589 nm the three polarisations have indices of 0.43, 1.57 and 1.74, and coefficients 4πk/λ of 3.2, 0.08 and 1.1 per μm. The onsets that are given for single polarisations are for linear ones, which needn't be these. Where the polarisations differ much, a real film or powder can be far from their mean, depending on its grains' size and orientation. Strong transitions at lower photon energies push at least one polarisation's ε₁ near or below zero there. Local fields and those transitions' lifetimes would move and weaken that resonance, so the values at this wavelength are only rough.", "Sunlight (AM1.5G) offers 20.8 mA/cm² above the band gap of 1.76 eV, of which a film 500 nm thick on a mirror, with no reflection at its front, absorbs 15.6. With only the radiative loss of a perfect absorber with that gap, a film's efficiency would be 20.9%. That is as uncertain as the absorption near the edge.", "The shift exceeds the gap that it corrects, so the strength of the absorption near the edge is uncertain. Where that absorption is strong, the index is uncertain too, even at long wavelengths. In a magnet one shift for all transitions is crude, and those within an ion's own shell, which colour many such crystals, are missing.", "The remaining notes are on the crystal's structure and ground state.", "The crystal's relaxation moved far from the starting structure."]}, "run_times": {"this_property": ["HSE06 single point with band energies (32 atoms, 12 k-points, bands at 8 k-points, spin-polarised): 1.7 min on 32 vCPUs (AMD EPYC).", "r²SCAN+U single point with independent-particle optics, 2 runs (32 atoms, 96 k-points, spin-polarised): 4.1 min (1 k-point for the optics, 59 empty bands) and 92 min (141 empty bands) on 16 vCPUs (AMD EPYC).", "Together these used 27 vCPU-hours."]}}